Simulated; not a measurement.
{"formula": "Y3Ga5SiO14", "space_group": "P3", "property": "relaxed structure and formation energy", "method": {"name": "r²SCAN", "program": "dft", "known_error": "On oxides and halides in our tests, it missed measured formation enthalpies by 0.07 eV per atom and volumes by 1% on average. Its competing phases and elements may have used any of our builds. Put on one zero, their energies agreed within 0.13 meV per atom in nine of ten, but about one magnetic run in fifty ended in another state."}, "notes": ["A learned potential took the relaxation's first steps, and DFT finished it. No distortion of lower symmetry was looked for, except any that an order of spins or orbitals brings, so the crystal may be unstable against one.", "The hull is built from a list of measured and predicted phases of these elements, in the same method. Most of those were relaxed by a learned potential and then loosely by DFT, which in a few left the potential's cell as it was.", "In our tests the cohesive energies of 22 transition metals missed by 0.4 eV per atom on average, and a compound carries its elements' errors in proportion.", "A label such as Ga1 counts that element's sites, in the structure's order.", "Our list of phases has no other structure of this formula, so none was compared.", "The gap in r²SCAN is typically 20 to 30% too narrow, by our tests."], "values": {"formation_energy_eV_per_atom": -2.796, "energy_above_hull_meV_per_atom": 56, "cohesive_energy_eV_per_atom": 5.88, "band_gap_eV": 4.4, "gap_is_direct": false, "least_direct_gap_eV": 4.42, "density_g_per_cm3": 5.27, "volume_Å3_per_atom": 11.88, "magnetic_order": "none", "dimensions_of_bonding": 3, "is_polar": true, "nearest_neighbours_Å": {"Si–O": 1.62, "Ga–O": 1.79, "Y–O": 2.2}, "neighbours": {"Y": "7 O at 2.20 to 2.74 Å [1 more O at 3.11 Å]", "Ga1": "4 O (1 at 1.79 and 3 at 1.84 Å) [GaO₄ tetrahedron, angles 97 to 120°]", "Ga2": "6 O at 1.99 Å [GaO₆ octahedron, angles 82 to 107°]", "Ga3": "6 O (4 at 1.81 to 1.94 and 2 at 2.56 to 2.58 Å)", "Si": "4 O (1 at 1.62 and 3 at 1.65 Å) [SiO₄ tetrahedron, angles 104 to 114°]", "O1": "1 Ga at 1.79 Å and 3 Y at 2.45 Å", "O2": "1 Si at 1.62 Å and 3 Y at 2.74 Å", "O3": "2 Ga at 1.84 and 1.87 Å (114° apart) and 2 Y at 2.27 and 2.60 Å", "O4 and O5": "3 Ga (2 at 1.81 to 1.99 and 1 at 2.56 to 2.58 Å) and 1 Y at 2.20 to 2.23 Å", "O6": "1 Si at 1.65 Å, 1 Ga at 1.94 Å (Si–O–Ga 119°) and 1 Y at 2.37 Å"}, "shortest_distances_of_other_pairs_Å": {"Ga–Si": 3.09, "Ga–Ga": 3.1, "Y–Ga": 3.23, "Y–Si": 3.41, "Y–Y": 3.93}, "lowest_mixture_of_other_formulas": [{"formula": "Y3Ga5O12", "space_group": "Ia-3d", "share_of_atoms": 0.58, "formation_energy_eV_per_atom": -2.82, "structure_is_from": "the Materials Project"}, {"formula": "Y2Si2O7", "space_group": "C2/m", "share_of_atoms": 0.239, "formation_energy_eV_per_atom": -3.505, "structure_is_from": "the Materials Project"}, {"formula": "Ga2O3", "space_group": "C2/m", "share_of_atoms": 0.181, "formation_energy_eV_per_atom": -2.087, "structure_is_from": "the Materials Project"}], "energy_above_that_mixture_meV_per_atom": 56}, "structure": {"cell": {"a": 7.932, "c": 5.017}, "sites": [["Y", "3d", 0.3152, 0.072, 0], ["Ga", "1a", 0, 0, 0.4573], ["Ga", "1b", "1/3", "2/3", 0.9866], ["Ga", "3d", 0.0937, 0.6643, 0.4845], ["Si", "1c", "2/3", "1/3", 0.5403], ["O", "1a", 0, 0, 0.8141], ["O", "1c", "2/3", "1/3", 0.2181], ["O", "3d", 0.0203, 0.8107, 0.2717], ["O", "3d", 0.1075, 0.5119, 0.2258], ["O", "3d", 0.182, 0.4397, 0.7463], ["O", "3d", 0.4704, 0.3191, 0.6747]], "relaxed_in": "r²SCAN", "before_relaxation": {"source": "a guess, made by putting other elements into another crystal's structure, and relaxing or resizing it with learned potentials", "space_group": "P3", "cell": {"a": 7.945, "c": 5.003}, "sites": [["Y", "3d", 0.3166, 0.0725, 0], ["Ga", "1a", 0, 0, 0.4572], ["Ga", "1b", "1/3", "2/3", 0.9902], ["Ga", "3d", 0.0949, 0.6665, 0.4852], ["Si", "1c", "2/3", "1/3", 0.5399], ["O", "1a", 0, 0, 0.8147], ["O", "1c", "2/3", "1/3", 0.2168], ["O", "3d", 0.0193, 0.8101, 0.2713], ["O", "3d", 0.1092, 0.5103, 0.2328], ["O", "3d", 0.1843, 0.439, 0.7527], ["O", "3d", 0.4717, 0.3213, 0.6753]]}}, "notes_on_the_results": {"notes": ["Through its 7 O, Y shares edges with 2 Y and 3 Ga, and corners with 2 Y, 6 Ga and 2 Si. Through its 4 O, Ga1 shares edges with 3 Y, and corners with 3 Y and 3 Ga (Ga–O–Ga 114°). Through its 6 O, Ga2 shares edges with 3 Y and 6 Ga. Through its 6 O, Ga3 shares edges with 1 Y and 4 Ga, and corners with 5 Y, 1 Ga (Ga–O–Ga 114°) and 1 Si. Through its 4 O, Si shares corners with 6 Y and 3 Ga.", "The formation energy is relative to hcp Y (ferromagnetic in r²SCAN, unlike the real metal; the moments lower that metal by about 40 meV per Y atom), α-Ga, diamond Si and O₂ molecules.", "The relaxed crystal is itself among the listed phases, one built by analogy with a form of La₃Ga₅SiO₁₄.", "No moments survive from a start with parallel spins.", "The band gap is indirect, from M to Γ. The least direct gap lies at Γ."]}, "run_times": {"relaxation_and_ground_state": ["The learned potential PET-MAD, first guess at the structure, which DFT may not use (23 atoms): 20 s on 4 vCPUs (AMD EPYC).", "r²SCAN single point (23 atoms, 36 k-points, spin-polarised): 29 s on 4 vCPUs (AMD EPYC).", "r²SCAN single point (23 atoms, 162 k-points): 14 s on 16 vCPUs (AMD EPYC).", "r²SCAN relaxation (23 atoms, 36 k-points, 6 steps): 12 s on 16 vCPUs (AMD EPYC).", "r²SCAN single point with band energies, 2 runs (23 atoms, 36 k-points): 17 s (bands at 55 k-points) and 18 s (bands at 69 k-points) on 16 vCPUs (AMD EPYC).", "Together these used 20 vCPU-minutes."]}}